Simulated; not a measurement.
{"formula": "Cs2Pa2S5", "space_group": "Cmce", "property": "magnetic ordering temperature, exchange couplings and magnons", "method": {"name": "r²SCAN+rVV10 fit to collinear orders' energies, with a classical Monte Carlo", "program": "The DFT code and UppASD 6.0.2", "known_error": "Our tests had too few crystals with such spins to give its error."}, "notes": ["These values belong to the calculated collinear order, which may well not be the real one, and another order would have others.", "The couplings are from the energies of collinear orders, with the relaxed crystal held. 21 runs were made, in cells of up to 36 atoms. The k-meshes have 18 to 36 points.", "The Curie–Weiss temperature is much rougher than an ordering temperature, and can have the wrong sign where couplings compete.", "With the same couplings, quantum spins S would have mean-field and Curie–Weiss temperatures (S + 1)/S times as large as these classical ones.", "The remaining notes are on the crystal's structure and ground state.", "Few compounds of Pa have been made, so a missing competing phase is likelier than usual.", "A partly filled 5f shell has several states in r²SCAN, and a calculation can end in one that is up to 0.1 eV per atom above the lowest, with another gap and another ranking of the magnetic orders.", "r²SCAN puts the filled 5f levels of protactinium too high and the empty ones too low, so the real gap may be much wider than r²SCAN's.", "The ground state's two gaps alone don't show whether spin–orbit coupling has inverted the bands.", "r²SCAN+rVV10 can choose the wrong magnetic order, or give one to a crystal that really has none."], "caution": "Some of these results are doubtful; see the notes after them.", "structure": {"cell": {"a": 16.766, "b": 7.654, "c": 7.659}, "sites": [["Cs", "8d", 0.2099, 0, 0], ["Pa", "8f", 0, 0.1602, 0.3397], ["S", "4a", 0, 0, 0], ["S", "16g", 0.1029, 0.1453, 0.6451]], "relaxed_in": "r²SCAN+rVV10", "starting_structure": "a calculated one from the Open Quantum Materials Database"}, "values": {"curie_temperature_K": null}, "ground_state": {"method": "r²SCAN+rVV10", "program": "dft", "energy_above_hull_meV_per_atom": 0, "magnetic_order": "ferromagnetic", "kind_of_order_is_decided_in_this_method": false}, "notes_on_the_results": {"notes": ["The fit is too poor for any of the figures below to be given as a value. Such a misfit comes from couplings of more than two spins, from orbitals that are filled differently in different orders, or from longer couplings than could be fitted.", "They are fitted to E = −Σ J e·e over pairs of unit vectors, so a positive J favours parallel spins. There are 8 couplings, out to 8.5 Å, which take in those of longer bonds. Of the couplings, 5 are too small to tell from none, and taken as none. The fit has no separate term for one bond within that reach, at 7.36 Å, so its coupling is either missing or taken in by others. The fit misses the energies by 4.5 meV per spin, where those energies span 47 meV per spin. The spins are Pa 1.0 μB, by the orders' net moments. Spin–orbit coupling is left out, and the functional describes the f moments of Pa badly, so what follows may be far from the truth.", "The chief couplings in meV, each with the first atom's number of such neighbours: Pa–Pa +21.3 (1 at 3.47 Å), +9.5 (2 at 4.07 Å), +10.1 (2 at 7.35 Å).", "All of one atom's couplings add up to: Pa +60.5 meV.", "In the model this order is stable against every small turn, so no spiral, canting or other order lies lower.", "In a classical Monte Carlo (UppASD) it orders at 95 K, against 234 K in mean field. In one direction its order has next to no stiffness, since its layers or chains are hardly coupled or since couplings cancel, and a lone layer or chain of such spins never quite orders. So the Monte Carlo's figure is only an estimate: the temperature at which the order spreads across the finite sample that was simulated, or across one of its layers. Whether and where the real crystal orders would depend on its anisotropy and on quantum fluctuations, which are left out. The Curie–Weiss temperature is +234 K for these classical spins.", "Magnons, by UppASD's linear spin-wave theory without anisotropy: their band is 182 meV wide, and some spins twist almost freely, at least in one direction, so no stiffness is given for the long waves.", "The remaining notes are on the crystal's structure and ground state.", "The ground state's moments on protactinium are the spins alone, without the orbital moments that spin–orbit coupling brings. The real moments on protactinium, and their order, may be quite different, or they may vanish.", "The magnetic order is undecided, since the lowest states are too close to rank with confidence."]}, "run_times": {"this_property": ["r²SCAN+rVV10 single point, 21 runs (spin-polarised): from 11 s (18 atoms, 36 k-points) to 54 s (36 atoms, 24 k-points) on 16 vCPUs, summing to 9.3 min.", "UppASD, classical Heisenberg Monte Carlo temperature scan with the model's ground state and spin waves (4 spins and 10 couplings per cell, supercells of some thousands of spins): 66 s on 16 vCPUs (AMD EPYC).", "Together these used 2.8 vCPU-hours."]}}